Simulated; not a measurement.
{"property": "hyperfine couplings of a paramagnetic defect, as ESR and ENDOR would see them", "host": "wurtzite AlN", "formula": "AlN", "defect": "C on a site of N next to a vacancy of N", "symbol": "C_N–v_N", "charge": -1, "spin_S": "1/2", "method": "Every coupling is calculated by DFT, and not measured, in the plane-wave PAW program VASP 6.6.1 (a patched build), with the tensors as in Szász, Hornos, Marsman and Gali (Phys. Rev. B 88, 075202). Each is under its method's name: the screened hybrid HSE06; DD-PBE0, an unscreened hybrid with a share of 1/ε∞ = 0.236 of exact exchange (with ε∞ from r²SCAN in our DFT code); the meta-GGA r²SCAN; or the GGA PBEsol. With less exact exchange a trapped carrier tends to spread further. The cell has 160 sites, on r²SCAN's lattice from our DFT code, with the Γ point alone, a cutoff of 400 eV and the PAW files Al_GW, C and N. The starting structure and the spin came from an earlier search over sites, shapes and spins, in r²SCAN and HSE06 in our DFT code. HSE06 relaxed it at that spin, aiming at forces under 0.05 eV/Å. Each method was then made self-consistent at that one structure and spin, from HSE06's orbitals. To show the one k-point's error, which is probably smaller in the hybrids, PBEsol was also run on a 2×2×2 Monkhorst–Pack mesh. The contact term includes VASP's perturbative term for the core's polarisation at C and N, which VASP finds with a GGA's potential in every method. It leaves out the frozen core's polarisation at Al. The calculation is scalar-relativistic, with no spin–orbit coupling, and so has no g shift and no orbital term. It has no vibrations either. Nuclear spins, moments and abundances are from EasySpin's table, after Stone (IAEA INDC(NDS)-0658 and 0650).", "lab_check": "For nuclei other than transition-metal guests' own, the method passed its check against 73 measured couplings of 45 centres: HSE06's median error in a coupling's size was 7%, with 65 within 30%. DD-PBE0's was 7%, r²SCAN's 10% and PBEsol's 19%. HSE06's median error in 16 measured quadrupole couplings' sizes was 8%, and 58 of 71 centres had the point group of their source's model. Signs weren't checked, and many of the measured values were read from abstracts or from others' tables. Another 8 measured centres have no finished calculation.", "known_error": "In tests in HSE06 on a few centres, the largest coupling of the atom with the most spin changed by up to 7% in a cell twice as large (5 centres, in SiC, AlN, Si₃N₄ and HfO₂), by up to 3% with a higher cutoff and finer grids (9 centres), and by under 1% when relaxed further (10). In the first two of those tests, weaker couplings changed by up to 11% and 6%. All of those were at the Γ point. For five more centres in smaller cells of InGaZnO₄, In₂O₃ and ZnO, three of them at a mean-value point, the higher cutoff and finer grids changed none by over 4%. In narrower gaps the spin reaches further, and the errors are larger: for Se⁺ in Si, in PBEsol, 512 sites on a mesh changed the nearest Si's coupling by about 20%, and a weaker one by over a factor of two. Each PAW file was tested on a few small radicals or free ions, against all-electron X2C in PySCF in the same functional, with the coupling's operator by our own code. Each isotope below has VASP's error in a for the worst test with s-like spin, and for the worst with pure p or d spin, whose a comes from polarisation alone, where there was such a test. Those errors are percentages of the all-electron HSE06 value, and a positive one lies on the side away from zero. With p or d spin, much of r²SCAN's and PBEsol's difference from HSE06 in a is this error in the core's treatment, so b and the atoms' spins compare the functionals more fairly. The field gradients weren't tested in that way. Quadrupole couplings of B, Zn, Ga, Ge and In may be somewhat off. Searching 61 defects again, with three times the random moves, found a lower state at 7 of their 183 stable charges (4%).", "definitions": "Couplings are for H = S·A·I, with the state's whole spin S, and include the sign of the isotope's magnetic moment. The isotropic part a is the contact term. The axial part b is half of the dipolar principal value of largest size, so an axial tensor has a + 2b along its axis and a − b across it. At g = 2, 28.0 MHz splits a line by 1 mT. Vzz is the electric field gradient's principal value of largest size, and η is |Vxx − Vyy|/|Vzz|. In the methods other than HSE06, b and Vzz are from the principal values whose axes lie nearest to HSE06's. An atom's spin is the net spin, in electrons, of all the space that is nearer to it than to any other atom, so a vacancy's is shared among its neighbours. The parts by angular momentum are those within its PAW sphere, which misses much of a diffuse orbital and can take in some of a neighbour's. Places are in Å from the defect's middle. They and the axes are in the Cartesian frame of the primitive cell below. A small v is a vacancy.", "notes": ["The quadrupole coupling of Al may be somewhat too small, through its PAW file."], "structure_in_HSE06": {"in_words": "One C lies on a 4-fold site of N, with 4 Al at 1.90 to 1.92 Å. A 4-fold site of N is empty, 2.99 Å from the C.", "atoms_as_element_x_y_z_spin": ["C 0.00 -0.87 1.21 0.00", "Al 1.44 1.82 -0.57 0.17", "Al -1.45 1.83 -0.57 0.17", "Al 0.00 0.78 -3.08 0.16", "Al 0.00 0.91 1.86 0.01", "Al 1.55 -1.80 1.85 0.00", "Al -1.55 -1.80 1.85 0.00", "Al 0.00 -0.97 -0.70 0.14"]}, "spin_on_all_atoms_by_element": {"HSE06": {"Al": 0.72, "C": 0.0, "N": 0.28}, "DD-PBE0": {"Al": 0.72, "C": 0.0, "N": 0.28}, "r²SCAN": {"Al": 0.72, "C": 0.0, "N": 0.28}, "PBEsol": {"Al": 0.71, "C": 0.0, "N": 0.29}, "PBEsol on the mesh": {"Al": 0.71, "C": 0.0, "N": 0.29}}, "isotopes": {"¹³C": {"I": "1/2", "γ/2π_MHz/T": 10.708, "natural_abundance_percent": 1.07, "tests_on_radicals": {"with s-like spin": {"all_electron_a_in_HSE06_MHz": 288, "VASP's_error_percent": {"HSE06": 1, "r²SCAN": 9, "PBEsol": 5}}, "with pure p spin": {"all_electron_a_in_HSE06_MHz": 83.2, "VASP's_error_percent": {"HSE06": 5, "r²SCAN": 40, "PBEsol": 19}}, "VASP's_error_in_b_in_HSE06_percent": 3}}, "²⁷Al": {"I": "5/2", "γ/2π_MHz/T": 11.103, "Q_barn": 0.1466, "natural_abundance_percent": 100.0, "tests_on_radicals": {"with s-like spin": {"all_electron_a_in_HSE06_MHz": 640, "VASP's_error_percent": {"HSE06": -1, "r²SCAN": -5, "PBEsol": 0}}, "with pure p spin": {"all_electron_a_in_HSE06_MHz": -118, "VASP's_error_percent": {"HSE06": 4, "r²SCAN": 11, "PBEsol": -4}}, "VASP's_error_in_b_in_HSE06_percent": 0}}, "¹⁴N": {"I": "1", "γ/2π_MHz/T": 3.078, "Q_barn": 0.02044, "natural_abundance_percent": 99.632, "tests_on_radicals": {"with s-like spin": {"all_electron_a_in_HSE06_MHz": 127, "VASP's_error_percent": {"HSE06": 2, "r²SCAN": 13, "PBEsol": 5}}, "with pure p spin": {"all_electron_a_in_HSE06_MHz": 26.2, "VASP's_error_percent": {"HSE06": 6, "r²SCAN": 67, "PBEsol": 22}}, "VASP's_error_in_b_in_HSE06_percent": 3}}}, "about_the_shells": "No symmetry was imposed on the runs. The approximate point group has those of the crystal's operations that keep the nearby atoms within 0.07 Å (0.2 Å in a flexible network, if its bonds match), and the main spins and their couplings within 15%, in HSE06 or on a mesh if one was run. Spins and tensors are averaged over it, since the supercell and its k-point often have less symmetry than the defect. Where they split like nuclei by more than that, the group found is too low. A shell is the nuclei of one element that lie about as far from the defect's middle and whose principal values match within about 5% of the largest, by symmetry or by chance. Its values are their mean, and its place, neighbours and axis are those of one of them. Only the defect's own atoms, those with the most spin and the most strongly coupled are given, and none that lies nearly as close to the defect's image in the next cell. The values are for one frozen structure, whose spin can be gathered on fewer atoms than ESR finds. A real centre that hops or tunnels between like distortions shows their average, and one on another of the host's sites may differ.", "approximate_point_group": "Cs", "shells": [{"nucleus": "¹³C", "count": 1, "role": "the defect's own", "place_Å": "0.00 -0.87 1.21", "from_the_nearest_atom_with_the_most_spin_Å": 3.54, "neighbours": "4 Al at 1.90 to 1.92 Å", "spin_on_each_atom": {"HSE06": -0.004, "DD-PBE0": -0.004, "r²SCAN": -0.003, "PBEsol": -0.003, "PBEsol on the mesh": -0.003}, "spin_in_its_sphere_in_HSE06": {"s": -0.001, "p": -0.002}, "isotropic_a_MHz": {"HSE06": -3.8, "DD-PBE0": -3.79, "r²SCAN": -5.15, "PBEsol": -2.84, "PBEsol on the mesh": -2.55}, "core's_part_of_a_in_HSE06_MHz": 0.36, "axial_b_MHz": {"HSE06": 0.09, "DD-PBE0": 0.1, "r²SCAN": 0.03, "PBEsol": 0.1, "PBEsol on the mesh": 0.11}, "principal_values_in_HSE06_MHz": [-3.92, -3.87, -3.61], "axis_of_b_in_HSE06": "0.00 0.75 0.66"}, {"nucleus": "²⁷Al", "count": 1, "place_Å": "0.00 0.78 -3.08", "from_the_nearest_atom_with_the_most_spin_Å": 3.07, "neighbours": "3 N at 1.89 to 1.91 Å", "spin_on_each_atom": {"HSE06": 0.159, "DD-PBE0": 0.159, "r²SCAN": 0.16, "PBEsol": 0.152, "PBEsol on the mesh": 0.152}, "spin_in_its_sphere_in_HSE06": {"s": 0.021, "p": 0.031, "d": 0.007}, "isotropic_a_MHz": {"HSE06": 191, "DD-PBE0": 191, "r²SCAN": 200, "PBEsol": 185, "PBEsol on the mesh": 184}, "axial_b_MHz": {"HSE06": 14.2, "DD-PBE0": 14.1, "r²SCAN": 14.6, "PBEsol": 12.9, "PBEsol on the mesh": 12.7}, "principal_values_in_HSE06_MHz": [220, 179, 175], "axis_of_b_in_HSE06": "0.00 -0.40 0.91", "quadrupole_coupling_eQVzz/h_MHz": {"HSE06": 5.59, "DD-PBE0": 5.61, "r²SCAN": 5.1, "PBEsol": 5.7, "PBEsol on the mesh": 5.58}, "η_in_HSE06": 0.78}, {"nucleus": "²⁷Al", "count": 1, "place_Å": "0.00 -0.97 -0.70", "from_the_nearest_atom_with_the_most_spin_Å": 3.15, "neighbours": "2 N at 1.90 Å and 1 C at 1.92 Å", "spin_on_each_atom": {"HSE06": 0.142, "DD-PBE0": 0.141, "r²SCAN": 0.142, "PBEsol": 0.13, "PBEsol on the mesh": 0.133}, "spin_in_its_sphere_in_HSE06": {"s": 0.019, "p": 0.028, "d": 0.006}, "isotropic_a_MHz": {"HSE06": 178, "DD-PBE0": 178, "r²SCAN": 186, "PBEsol": 169, "PBEsol on the mesh": 176}, "axial_b_MHz": {"HSE06": 12.2, "DD-PBE0": 12.2, "r²SCAN": 12.5, "PBEsol": 10.7, "PBEsol on the mesh": 11.0}, "principal_values_in_HSE06_MHz": [202, 166, 166], "axis_of_b_in_HSE06": "0.00 0.73 -0.68", "quadrupole_coupling_eQVzz/h_MHz": {"HSE06": 12.5, "DD-PBE0": 12.5, "r²SCAN": 11.7, "PBEsol": 12.2, "PBEsol on the mesh": 12.1}, "η_in_HSE06": 0.76}, {"nucleus": "²⁷Al", "count": 2, "role": "the one with the most spin in HSE06", "place_Å": "1.44 1.82 -0.57", "neighbours": "3 N at 1.90 to 1.95 Å", "spin_on_each_atom": {"HSE06": 0.166, "DD-PBE0": 0.166, "r²SCAN": 0.165, "PBEsol": 0.16, "PBEsol on the mesh": 0.158}, "spin_in_its_sphere_in_HSE06": {"s": 0.018, "p": 0.031, "d": 0.011}, "isotropic_a_MHz": {"HSE06": 164, "DD-PBE0": 165, "r²SCAN": 166, "PBEsol": 164, "PBEsol on the mesh": 166}, "axial_b_MHz": {"HSE06": 15.4, "DD-PBE0": 15.4, "r²SCAN": 16.1, "PBEsol": 13.9, "PBEsol on the mesh": 13.7}, "principal_values_in_HSE06_MHz": [195, 150, 148], "axis_of_b_in_HSE06": "1.00 0.00 -0.02", "quadrupole_coupling_eQVzz/h_MHz": {"HSE06": 6.02, "DD-PBE0": 6.03, "r²SCAN": 5.71, "PBEsol": 5.87, "PBEsol on the mesh": 5.87}, "η_in_HSE06": 0.18}, {"nucleus": "¹⁴N", "count": 1, "place_Å": "0.00 -0.98 -3.77", "from_the_nearest_atom_with_the_most_spin_Å": 4.49, "neighbours": "4 Al at 1.87 to 1.89 Å", "spin_on_each_atom": {"HSE06": 0.056, "DD-PBE0": 0.056, "r²SCAN": 0.058, "PBEsol": 0.055, "PBEsol on the mesh": 0.055}, "spin_in_its_sphere_in_HSE06": {"s": 0.008, "p": 0.03}, "isotropic_a_MHz": {"HSE06": 25.0, "DD-PBE0": 25.0, "r²SCAN": 27.0, "PBEsol": 24.1, "PBEsol on the mesh": 24.5}, "core's_part_of_a_in_HSE06_MHz": -1.93, "axial_b_MHz": {"HSE06": 2.44, "DD-PBE0": 2.45, "r²SCAN": 2.56, "PBEsol": 2.32, "PBEsol on the mesh": 2.3}, "principal_values_in_HSE06_MHz": [29.9, 22.7, 22.5], "axis_of_b_in_HSE06": "0.00 0.54 0.84", "quadrupole_coupling_eQVzz/h_MHz": {"HSE06": -0.09, "DD-PBE0": -0.09, "r²SCAN": -0.08, "PBEsol": -0.07, "PBEsol on the mesh": -0.1}}, {"nucleus": "²⁷Al", "count": 1, "place_Å": "0.00 -0.94 -5.64", "from_the_nearest_atom_with_the_most_spin_Å": 5.95, "neighbours": "4 N at 1.87 to 1.89 Å", "spin_on_each_atom": {"HSE06": 0.009, "DD-PBE0": 0.009, "r²SCAN": 0.009, "PBEsol": 0.01, "PBEsol on the mesh": 0.01}, "spin_in_its_sphere_in_HSE06": {"s": 0.002, "p": 0.004, "d": 0.001}, "isotropic_a_MHz": {"HSE06": 20.2, "DD-PBE0": 20.3, "r²SCAN": 22.1, "PBEsol": 21.9, "PBEsol on the mesh": 23.6}, "axial_b_MHz": {"HSE06": 1.71, "DD-PBE0": 1.71, "r²SCAN": 1.81, "PBEsol": 1.74, "PBEsol on the mesh": 1.7}, "principal_values_in_HSE06_MHz": [23.6, 18.6, 18.4], "axis_of_b_in_HSE06": "0.00 -0.30 0.95", "quadrupole_coupling_eQVzz/h_MHz": {"HSE06": 1.13, "DD-PBE0": 1.13, "r²SCAN": 1.13, "PBEsol": 1.17, "PBEsol on the mesh": 1.05}, "η_in_HSE06": 0.24}, {"nucleus": "¹⁴N", "count": 2, "place_Å": "-1.57 3.61 -1.22", "from_the_nearest_atom_with_the_most_spin_Å": 1.9, "neighbours": "4 Al at 1.87 to 1.90 Å", "spin_on_each_atom": {"HSE06": 0.034, "DD-PBE0": 0.034, "r²SCAN": 0.035, "PBEsol": 0.034, "PBEsol on the mesh": 0.034}, "spin_in_its_sphere_in_HSE06": {"s": 0.005, "p": 0.018}, "isotropic_a_MHz": {"HSE06": 15.2, "DD-PBE0": 15.2, "r²SCAN": 16.3, "PBEsol": 14.3, "PBEsol on the mesh": 14.7}, "core's_part_of_a_in_HSE06_MHz": -1.13, "axial_b_MHz": {"HSE06": 1.52, "DD-PBE0": 1.53, "r²SCAN": 1.61, "PBEsol": 1.42, "PBEsol on the mesh": 1.44}, "principal_values_in_HSE06_MHz": [18.3, 13.8, 13.6], "axis_of_b_in_HSE06": "-0.65 0.73 -0.22", "quadrupole_coupling_eQVzz/h_MHz": {"HSE06": -0.13, "DD-PBE0": -0.13, "r²SCAN": -0.13, "PBEsol": -0.14, "PBEsol on the mesh": -0.11}, "η_in_HSE06": 0.69}, {"nucleus": "¹⁴N", "count": 2, "place_Å": "1.58 1.82 1.32", "from_the_nearest_atom_with_the_most_spin_Å": 1.9, "neighbours": "4 Al at 1.86 to 1.91 Å", "spin_on_each_atom": {"HSE06": 0.035, "DD-PBE0": 0.035, "r²SCAN": 0.036, "PBEsol": 0.034, "PBEsol on the mesh": 0.034}, "spin_in_its_sphere_in_HSE06": {"s": 0.005, "p": 0.018}, "isotropic_a_MHz": {"HSE06": 14.4, "DD-PBE0": 14.4, "r²SCAN": 15.8, "PBEsol": 13.7, "PBEsol on the mesh": 13.3}, "core's_part_of_a_in_HSE06_MHz": -1.1, "axial_b_MHz": {"HSE06": 1.45, "DD-PBE0": 1.45, "r²SCAN": 1.52, "PBEsol": 1.35, "PBEsol on the mesh": 1.36}, "principal_values_in_HSE06_MHz": [17.3, 13.0, 12.9], "axis_of_b_in_HSE06": "0.65 0.04 0.76", "quadrupole_coupling_eQVzz/h_MHz": {"HSE06": 0.27, "DD-PBE0": 0.27, "r²SCAN": 0.27, "PBEsol": 0.29, "PBEsol on the mesh": 0.27}, "η_in_HSE06": 0.95}], "agreement_between_methods": {"about": "Each is against HSE06. The overlap is 1 − Σ|s − s′|/Σ(|s| + |s′|) over all atoms, and is 1 where their spins are the same. The counts and the mean are over the shells above that have a principal value of 5 MHz or more in HSE06, and the mean is of the changes' sizes, in the principal value whose axis lies nearest to that of HSE06's largest. DD-PBE0 has nearly HSE06's share of exact exchange in this host, so their agreement is little test.", "DD-PBE0": {"overlap_of_the_atoms'_spins": 1.0, "shells_with_the_same_sign_of_a": "7 of 7", "same_strongest_shell": true, "mean_change_in_the_largest_principal_value_percent": 0}, "r²SCAN": {"overlap_of_the_atoms'_spins": 0.99, "shells_with_the_same_sign_of_a": "7 of 7", "same_strongest_shell": true, "mean_change_in_the_largest_principal_value_percent": 6}, "PBEsol": {"overlap_of_the_atoms'_spins": 0.96, "shells_with_the_same_sign_of_a": "7 of 7", "same_strongest_shell": true, "mean_change_in_the_largest_principal_value_percent": 5}}, "host_crystal": {"space_group": "P6_3mc", "primitive_cell_Å": ["3.1071 0.0000 0.0000", "-1.5536 2.6908 0.0000", "0.0000 0.0000 4.9789"], "supercell_matrix": [[-4, 0, 0], [1, -2, 2], [2, 5, 0]], "nearest_image_Å": 12.4}, "run_times": ["a rough start in PBEsol or PBEsol+U, an HSE06 relaxation, and the couplings in HSE06 and then in the three other methods, and in PBEsol on a mesh, in VASP (159 atoms): 2,624 s on 16 vCPUs (AMD EPYC)."]}